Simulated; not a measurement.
{"material": "NbPt₂ on 4H-SiC(000-1)", "family": "contacts to silicon carbide", "design": {"semiconductor": "4H-SiC", "face": "(000-1)", "contact": "NbPt2"}, "name": "NbPt₂ on 4H-SiC(000-1)", "semiconductor": "4H-SiC", "semiconductor_face": "(000-1)", "contact": "NbPt2", "contact_structure": "relaxed from COD 1523673", "contact_space_group": "Immm", "spin": "none, so any magnetic order is left out", "terminating_element": null, "segregated_element": null, "method": "Periodic cells of alternating semiconductor and contact, each with two interfaces and its own orientation of the contact, which takes the strain. The learned potential PET-MAD chose each cell's endings and arrangement. Our DFT code then relaxed all but the semiconductor's middle in r²SCAN (PAW, 480 eV). A barrier joins r²SCAN's Fermi level to the bulk's HSE06 band edges through the electrostatic potential in that middle, with spin–orbit coupling in the valence edge. It is the named face's, and the interface energy is the mean of that face's and the opposite one's. The interface energy is against the bulk semiconductor and the strained contact, whose strain energy is the learned potential's, at the chemical potentials given, which are in the middle of any range that is left free, and against the pure element for any added atoms. That with no reservoir has each cell at the potentials that favour it least, of those that the two crystals allow. A relaxation has settled once its forces are under 0.12 eV/Å and the next step promises under 0.03 eV, or once they are under 0.35 eV/Å and two steps have gained under 0.03 eV.", "check_against_measurements": {"summary": "This method failed its comparison with measurements on such contacts. Against 8 published barriers of cleanly laid or reacted contacts on bare 6H-SiC, it was 0.39 eV off (root mean square), and 0.18 eV too high on average. Seven more, on oxygen-covered 3C-SiC, were 0.71 eV too low. Over all 15, the difference between two contacts was 0.51 eV off, which is worse than the 0.41 eV of predicting none, and had the right sign in only 12 of 23 pairs that differ by 0.2 eV or more. Most compounds, and interface energies, are unchecked. The calculated gaps are 0.11 to 0.14 eV under the measured ones in Hara's thesis (Kyoto University). So these values are this method's, and aren't known to be a real contact's.", "properties": {}}, "notes": ["on this polar face the barrier is rough, as the potential's slope in the semiconductor's middle is followed in a straight line to the face", "every interface is clean and at 0 K; the search lets the outer 3 to 4 Å of each crystal mix, which for a reactive metal can take up most or all of the contact, as that may be only 11 Å thick", "the search is short and can miss the lowest arrangement, and the barriers have no image lowering or band bending", "the k-mesh is shifted to leave out the zone's centre, so states at a band's very edge aren't sampled; a negative barrier means that the Fermi level lies in the band, and its size is rough", "VASP supplied the band edges' small steps from the k-mesh to the true extrema, and the spin–orbit shift", "the search could add or remove outer atoms, so the element that meets the contact needn't be the one that usually ends this face"], "caution": "Some of these results are doubtful; see the notes after them.", "electron_barrier_eV": 1.17, "hole_barrier_eV": 1.96, "hse06_band_gap_eV": 3.14, "interface_energy_J_per_m2": 1.42, "interface_energy_with_no_reservoir_J_per_m2": 2.27, "values_are": "means over the cells", "cells_without_a_result": 0, "barrier_standard_error_eV": 0.14, "barrier_standard_error_is": "from the 0.27 eV by which such a contact's cells usually scatter", "chemical_potentials_against_the_elements_eV": {"Si": -0.36, "C": -0.36, "Nb": -1.16, "Pt": -0.58}, "cells": [{"contact_face": "(011)", "contact_strains_percent": [2.0, -2.5], "area_angstrom2": 65.5, "formula": "C64Nb15Pt38Si74", "electron_barrier_eV": 1.49, "hole_barrier_eV": 1.64, "interface_energy_J_per_m2": 1.73, "rough_electron_barrier_at_the_opposite_face_eV": 1.48, "k_mesh": [4, 4, 1], "largest_force_eV_per_angstrom": 0.072, "relaxation_settled": true, "thickest_mixed_layer_angstrom": 0.9, "contact_atoms": 53, "contact_atoms_over_3.6_angstrom_from_the_semiconductors": 30, "structure_from_the_learned_potential": {"lattice_angstrom": [[-3.076, 5.327, 0.0], [-7.689, -7.991, 0.0], [2.489, -1.575, 35.484]], "species": ["Nb", "Nb", "Nb", "Nb", "Nb", "Si", "Pt", "Pt", "Pt", "Pt", "Pt", "Pt", "Si", "Pt", "Pt", "Si", "Si", "Si", "Si", "Si", "Si", "Si", "Si", "C", "C", "C", "C", "C", "C", "C", "C", "Si", "Si", "Si", "Si", "Si", "Si", "Si", "Si", "C", "C", "C", "C", "C", "C", "C", "C", "Si", "Si", "Si", "Si", "Si", "Si", "Si", "Si", "C", "C", "C", "C", "C", "C", "C", "C", "Si", "Si", "Si", "Si", "Si", "Si", "Si", "Si", "C", "C", "C", "C", "C", "C", "C", "C", "Si", "Si", "Si", "Si", "Si", "Si", "Si", "Si", "C", "C", "C", "C", "C", "C", "C", "C", "Si", "Si", "Si", "Si", "Si", "Si", "Si", "Si", "C", "C", "C", "C", "C", "C", "C", "C", "Si", "Si", "Si", "Si", "Si", "Si", "Si", "Si", "C", "C", "C", "C", "C", "C", "C", "C", "Si", "Si", "Si", "Si", "Si", "Si", "Si", "Si", "C", "C", "C", "C", "C", "C", "C", "C", "Si", "Si", "Si", "Si", "Si", "Si", "Si", "Si", "Pt", "Pt", "Pt", "Pt", "Pt", "Pt", "Pt", "Pt", "Pt", "Pt", "Nb", "Nb", "Nb", "Nb", "Nb", "Pt", "Pt", "Pt", "Pt", "Pt", "Pt", "Pt", "Pt", "Pt", "Pt", "Nb", "Nb", "Nb", "Nb", "Nb", "Pt", "Pt", "Pt", "Pt", "Pt", "Pt", "Pt", "Pt", "Pt", "Pt"], "cartesian_positions_angstrom": [[-5.803, -4.682, -14.863], [-4.895, -1.974, -14.75], [-3.002, 3.21, -14.682], [-3.928, 0.582, -14.696], [-9.501, -2.139, -14.668], [-7.963, -5.97, -13.362], [-6.044, 0.024, -12.889], [-7.262, -2.362, -12.924], [-4.968, 2.52, -12.822], [-0.669, -0.262, -12.779], [-4.712, -3.403, -12.604], [-9.048, -4.175, -12.585], [-8.582, -0.454, -12.573], [-2.586, 1.471, -12.475], [-3.596, -0.946, -12.506], [-7.656, -2.663, -10.518], [-4.627, 2.658, -10.446], [-3.106, 5.285, -10.452], [-6.119, 0.018, -10.46], [-1.57, 2.705, -10.384], [-3.099, 0.049, -10.351], [-4.618, -2.641, -10.356], [-6.112, -5.379, -10.354], [-7.654, -4.445, -9.817], [-9.227, -1.839, -9.797], [-1.529, 0.911, -9.758], [-3.071, -1.755, -9.748], [-6.154, -1.754, -9.783], [-3.11, 3.547, -9.74], [-4.589, -4.443, -9.742], [-4.629, 0.911, -9.735], [-9.224, -1.798, -7.9], [-7.676, -4.438, -7.895], [-6.157, -1.767, -7.889], [-3.086, 3.551, -7.864], [-4.622, 0.899, -7.86], [-3.075, -1.764, -7.854], [-1.533, 0.898, -7.859], [-4.604, -4.436, -7.86], [-7.677, -6.215, -7.267], [-9.221, -3.564, -7.262], [-6.15, -3.544, -7.261], [-7.696, -0.893, -7.259], [-4.622, -0.882, -7.25], [-3.078, 1.778, -7.243], [-1.539, -0.878, -7.239], [-6.153, 1.787, -7.234], [-7.683, -6.213, -5.362], [-6.152, -3.548, -5.36], [-4.618, -0.885, -5.353], [-9.224, -3.554, -5.361], [-7.692, -0.89, -5.359], [-6.152, 1.781, -5.345], [-1.538, -0.882, -5.346], [-3.076, 1.778, -5.35], [-9.227, -1.779, -4.725], [-4.616, -4.44, -4.724], [-3.078, -1.77, -4.718], [-7.687, -4.439, -4.725], [-6.154, -1.774, -4.723], [-4.614, 0.89, -4.719], [-3.075, 3.554, -4.721], [-1.534, 0.894, -4.722], [-9.227, -1.776, -2.832], [-4.614, -4.44, -2.832], [-3.076, -1.776, -2.832], [-7.69, -4.44, -2.832], [-6.152, -1.776, -2.832], [-4.614, 0.888, -2.832], [-3.076, 3.552, -2.832], [-1.538, 0.888, -2.832], [-7.69, -2.664, -2.209], [-6.152, 0.0, -2.209], [-4.614, 2.664, -2.209], [-6.152, -5.327, -2.209], [-4.614, -2.664, -2.209], [-3.076, 0.0, -2.209], [-1.538, 2.664, -2.209], [0.0, 0.0, -2.209], [-7.69, -2.664, -0.315], [-6.152, 0.0, -0.315], [-4.614, 2.664, -0.315], [-6.152, -5.327, -0.315], [-4.614, -2.664, -0.315], [-3.076, 0.0, -0.315], [-1.538, 2.664, -0.315], [0.0, 0.0, -0.315], [-9.227, -1.776, 0.315], [-4.614, -4.44, 0.315], [-3.076, -1.776, 0.315], [-7.69, -4.44, 0.315], [-6.152, -1.776, 0.315], [-4.614, 0.888, 0.315], [-3.076, 3.552, 0.315], [-1.538, 0.888, 0.315], [-9.227, -1.776, 2.203], [-4.614, -4.44, 2.203], [-3.076, -1.776, 2.203], [-7.69, -4.44, 2.203], [-6.152, -1.776, 2.203], [-4.614, 0.888, 2.203], [-3.076, 3.552, 2.203], [-1.538, 0.888, 2.203], [-7.69, -6.215, 2.826], [-6.152, -3.552, 2.826], [-4.614, -0.888, 2.826], [-9.227, -3.552, 2.826], [-7.69, -0.888, 2.826], [-6.152, 1.776, 2.826], [-1.538, -0.888, 2.826], [-3.076, 1.776, 2.826], [-7.681, -6.217, 4.72], [-6.143, -3.546, 4.74], [-4.626, -0.889, 4.731], [-9.228, -3.55, 4.71], [-7.683, -0.897, 4.738], [-6.15, 1.765, 4.718], [-1.536, -0.883, 4.696], [-3.088, 1.779, 4.718], [-9.217, -1.789, 5.374], [-4.604, -4.451, 5.373], [-3.072, -1.777, 5.303], [-7.691, -4.432, 5.337], [-6.155, -1.774, 5.428], [-4.623, 0.88, 5.382], [-3.078, 3.562, 5.334], [-1.545, 0.891, 5.317], [-3.052, -1.773, 7.158], [-1.565, 0.896, 7.185], [-7.714, -4.438, 7.212], [-3.073, 3.577, 7.219], [-4.601, -4.459, 7.271], [-9.22, -1.799, 7.28], [-4.618, 0.875, 7.297], [-6.147, -1.776, 7.38], [-6.175, -5.335, 7.814], [-4.586, 2.681, 7.803], [-4.557, -2.671, 7.823], [-1.571, 2.66, 7.809], [-0.032, 0.03, 7.844], [-3.074, -0.027, 7.838], [-7.689, -2.702, 7.99], [-6.16, 0.013, 8.037], [-6.57, -5.304, 9.614], [-4.062, -2.753, 9.608], [-4.719, 2.904, 9.657], [-0.393, 0.292, 9.687], [-9.012, -5.387, 9.708], [-2.816, -0.273, 9.726], [-7.749, -3.107, 9.959], [-6.13, 0.363, 10.044], [-5.549, -3.829, 11.034], [-2.845, 3.802, 11.079], [-9.379, -1.679, 11.107], [-3.867, 1.311, 11.125], [-4.693, -1.202, 11.187], [-7.093, -0.536, 12.314], [-8.809, -6.003, 12.343], [-2.134, -0.593, 12.422], [-6.178, 2.111, 12.482], [-7.865, -3.352, 12.504], [-3.665, 2.751, 13.614], [-10.445, -2.639, 13.621], [-5.519, -2.524, 13.634], [-6.423, -5.316, 13.606], [-4.604, 0.152, 13.668], [-7.076, 0.806, 14.814], [-3.059, -1.83, 14.851], [-7.975, -1.86, 14.83], [-2.124, 0.815, 14.837], [-8.896, -4.549, 14.829], [-6.392, -3.827, 15.981], [-5.473, -1.132, 16.002], [-7.301, -6.488, 16.009], [-4.533, 1.544, 16.016], [-3.607, 4.181, 16.016], [-2.996, -0.396, 17.237], [-2.07, 2.24, 17.271], [-3.919, -3.058, 17.198], [-8.851, -3.118, 17.24], [-7.929, -0.42, 17.197], [-5.443, 0.313, 18.382], [-4.528, 2.966, 18.434], [-6.4, -2.403, 18.377], [-0.535, 0.26, 18.455], [-7.296, -5.08, 18.449], [-4.758, -4.283, 19.616], [-3.913, -1.592, 19.679], [-8.81, -1.69, 19.736], [-2.985, 1.046, 19.763], [-9.685, -4.329, 19.789]]}, "structure_relaxed_in_r2scan": {"lattice_angstrom": [[-3.076, 5.327, 0.0], [-7.689, -7.991, 0.0], [2.367, -1.559, 35.512]], "species": ["Nb", "Nb", "Nb", "Nb", "Nb", "Si", "Pt", "Pt", "Pt", "Pt", "Pt", "Pt", "Si", "Pt", "Pt", "Si", "Si", "Si", "Si", "Si", "Si", "Si", "Si", "C", "C", "C", "C", "C", "C", "C", "C", "Si", "Si", "Si", "Si", "Si", "Si", "Si", "Si", "C", "C", "C", "C", "C", "C", "C", "C", "Si", "Si", "Si", "Si", "Si", "Si", "Si", "Si", "C", "C", "C", "C", "C", "C", "C", "C", "Si", "Si", "Si", "Si", "Si", "Si", "Si", "Si", "C", "C", "C", "C", "C", "C", "C", "C", "Si", "Si", "Si", "Si", "Si", "Si", "Si", "Si", "C", "C", "C", "C", "C", "C", "C", "C", "Si", "Si", "Si", "Si", "Si", "Si", "Si", "Si", "C", "C", "C", "C", "C", "C", "C", "C", "Si", "Si", "Si", "Si", "Si", "Si", "Si", "Si", "C", "C", "C", "C", "C", "C", "C", "C", "Si", "Si", "Si", "Si", "Si", "Si", "Si", "Si", "C", "C", "C", "C", "C", "C", "C", "C", "Si", "Si", "Si", "Si", "Si", "Si", "Si", "Si", "Pt", "Pt", "Pt", "Pt", "Pt", "Pt", "Pt", "Pt", "Pt", "Pt", "Nb", "Nb", "Nb", "Nb", "Nb", "Pt", "Pt", "Pt", "Pt", "Pt", "Pt", "Pt", "Pt", "Pt", "Pt", "Nb", "Nb", "Nb", "Nb", "Nb", "Pt", "Pt", "Pt", "Pt", "Pt", "Pt", "Pt", "Pt", "Pt", "Pt"], "cartesian_positions_angstrom": [[-5.679, -4.686, -14.871], [-4.762, -2.002, -14.774], [-2.904, 3.218, -14.691], [-3.794, 0.565, -14.716], [-9.361, -2.187, -14.683], [-7.905, -6.004, -13.395], [-6.013, 0.008, -12.88], [-7.19, -2.408, -12.929], [-4.917, 2.522, -12.826], [-0.599, -0.263, -12.765], [-4.619, -3.382, -12.606], [-8.966, -4.206, -12.556], [-8.505, -0.467, -12.579], [-2.52, 1.464, -12.475], [-3.547, -0.922, -12.478], [-7.667, -2.675, -10.51], [-4.64, 2.665, -10.457], [-3.118, 5.295, -10.442], [-6.135, 0.009, -10.462], [-1.583, 2.71, -10.386], [-3.114, 0.044, -10.337], [-4.629, -2.651, -10.353], [-6.12, -5.392, -10.376], [-7.664, -4.453, -9.819], [-9.237, -1.844, -9.795], [-1.548, 0.914, -9.76], [-3.088, -1.763, -9.743], [-6.164, -1.764, -9.783], [-3.121, 3.55, -9.744], [-4.603, -4.454, -9.749], [-4.645, 0.913, -9.742], [-9.236, -1.805, -7.901], [-7.687, -4.442, -7.897], [-6.167, -1.77, -7.889], [-3.101, 3.552, -7.866], [-4.638, 0.901, -7.864], [-3.092, -1.764, -7.852], [-1.552, 0.903, -7.859], [-4.617, -4.44, -7.866], [-7.689, -6.219, -7.265], [-9.234, -3.569, -7.257], [-6.161, -3.549, -7.258], [-7.708, -0.896, -7.259], [-4.635, -0.879, -7.245], [-3.094, 1.78, -7.238], [-1.553, -0.876, -7.239], [-6.168, 1.786, -7.232], [-7.69, -6.216, -5.361], [-6.159, -3.551, -5.359], [-4.625, -0.885, -5.352], [-9.23, -3.557, -5.359], [-7.698, -0.892, -5.36], [-6.16, 1.779, -5.345], [-1.545, -0.883, -5.346], [-3.084, 1.778, -5.348], [-9.231, -1.78, -4.725], [-4.621, -4.441, -4.723], [-3.083, -1.771, -4.718], [-7.692, -4.441, -4.724], [-6.159, -1.776, -4.722], [-4.62, 0.89, -4.717], [-3.081, 3.554, -4.72], [-1.541, 0.893, -4.721], [-9.227, -1.776, -2.832], [-4.614, -4.44, -2.832], [-3.076, -1.776, -2.832], [-7.69, -4.44, -2.832], [-6.152, -1.776, -2.832], [-4.614, 0.888, -2.832], [-3.076, 3.552, -2.832], [-1.538, 0.888, -2.832], [-7.69, -2.664, -2.209], [-6.152, 0.0, -2.209], [-4.614, 2.664, -2.209], [-6.152, -5.327, -2.209], [-4.614, -2.664, -2.209], [-3.076, 0.0, -2.209], [-1.538, 2.664, -2.209], [0.0, 0.0, -2.209], [-7.69, -2.664, -0.315], [-6.152, 0.0, -0.315], [-4.614, 2.664, -0.315], [-6.152, -5.327, -0.315], [-4.614, -2.664, -0.315], [-3.076, 0.0, -0.315], [-1.538, 2.664, -0.315], [0.0, 0.0, -0.315], [-9.227, -1.776, 0.315], [-4.614, -4.44, 0.315], [-3.076, -1.776, 0.315], [-7.69, -4.44, 0.315], [-6.152, -1.776, 0.315], [-4.614, 0.888, 0.315], [-3.076, 3.552, 0.315], [-1.538, 0.888, 0.315], [-9.227, -1.776, 2.203], [-4.614, -4.44, 2.203], [-3.076, -1.776, 2.203], [-7.69, -4.44, 2.203], [-6.152, -1.776, 2.203], [-4.614, 0.888, 2.203], [-3.076, 3.552, 2.203], [-1.538, 0.888, 2.203], [-7.69, -6.215, 2.826], [-6.152, -3.552, 2.826], [-4.614, -0.888, 2.826], [-9.227, -3.552, 2.826], [-7.69, -0.888, 2.826], [-6.152, 1.776, 2.826], [-1.538, -0.888, 2.826], [-3.076, 1.776, 2.826], [-7.677, -6.215, 4.721], [-6.139, -3.543, 4.743], [-4.62, -0.888, 4.73], [-9.222, -3.546, 4.71], [-7.677, -0.894, 4.738], [-6.147, 1.767, 4.719], [-1.53, -0.883, 4.696], [-3.083, 1.779, 4.716], [-9.211, -1.782, 5.371], [-4.598, -4.448, 5.375], [-3.064, -1.774, 5.303], [-7.685, -4.43, 5.339], [-6.147, -1.77, 5.423], [-4.617, 0.882, 5.377], [-3.068, 3.562, 5.328], [-1.54, 0.893, 5.313], [-3.041, -1.77, 7.155], [-1.55, 0.897, 7.176], [-7.697, -4.434, 7.214], [-3.059, 3.569, 7.21], [-4.589, -4.451, 7.276], [-9.207, -1.791, 7.277], [-4.604, 0.879, 7.29], [-6.132, -1.77, 7.375], [-6.159, -5.327, 7.832], [-4.574, 2.685, 7.797], [-4.542, -2.661, 7.831], [-1.55, 2.66, 7.813], [-0.016, 0.023, 7.819], [-3.055, -0.023, 7.834], [-7.675, -2.693, 7.978], [-6.142, 0.019, 8.034], [-6.573, -5.303, 9.64], [-4.061, -2.766, 9.619], [-4.72, 2.895, 9.648], [-0.385, 0.235, 9.652], [-9.016, -5.391, 9.718], [-2.791, -0.208, 9.722], [-7.728, -3.064, 9.927], [-6.082, 0.365, 10.038], [-5.623, -3.749, 11.033], [-2.882, 3.754, 11.092], [-9.402, -1.746, 11.082], [-3.924, 1.294, 11.126], [-4.694, -1.207, 11.202], [-7.153, -0.488, 12.23], [-8.782, -6.001, 12.322], [-2.146, -0.559, 12.415], [-6.23, 2.123, 12.489], [-7.896, -3.364, 12.561], [-3.714, 2.723, 13.648], [-10.489, -2.674, 13.644], [-5.567, -2.517, 13.625], [-6.47, -5.343, 13.599], [-4.652, 0.149, 13.689], [-7.113, 0.81, 14.802], [-3.08, -1.826, 14.85], [-7.999, -1.846, 14.824], [-2.152, 0.813, 14.843], [-8.938, -4.564, 14.84], [-6.428, -3.833, 15.999], [-5.506, -1.143, 16.015], [-7.325, -6.492, 16.019], [-4.566, 1.529, 16.038], [-3.635, 4.175, 16.04], [-3.007, -0.405, 17.241], [-2.078, 2.239, 17.268], [-3.928, -3.065, 17.193], [-8.862, -3.099, 17.231], [-7.934, -0.421, 17.202], [-5.446, 0.298, 18.404], [-4.522, 2.973, 18.454], [-6.417, -2.412, 18.404], [-0.541, 0.278, 18.467], [-7.303, -5.069, 18.464], [-4.75, -4.272, 19.625], [-3.915, -1.605, 19.694], [-8.818, -1.691, 19.761], [-2.989, 1.039, 19.781], [-9.713, -4.337, 19.804]]}}, {"contact_face": "(001)", "contact_strains_percent": [3.3, -5.1], "area_angstrom2": 65.5, "formula": "C64Nb18Pt43Si72", "electron_barrier_eV": 1.04, "hole_barrier_eV": 2.1, "interface_energy_J_per_m2": 1.36, "rough_electron_barrier_at_the_opposite_face_eV": 1.98, "k_mesh": [6, 2, 1], "largest_force_eV_per_angstrom": 0.107, "relaxation_settled": true, "thickest_mixed_layer_angstrom": 0.0, "contact_atoms": 61, "contact_atoms_over_3.6_angstrom_from_the_semiconductors": 44, "structure_from_the_learned_potential": {"lattice_angstrom": [[4.614, 2.664, 0.0], [-6.152, 10.655, 0.0], [-0.134, -0.826, 37.096]], "species": ["Pt", "Pt", "Pt", "Pt", "Pt", "Pt", "Nb", "Nb", "Nb", "Nb", "Nb", "Nb", "Pt", "Pt", "Pt", "Pt", "Pt", "Pt", "Si", "Si", "Si", "Si", "Si", "Si", "Si", "Si", "C", "C", "C", "C", "C", "C", "C", "C", "Si", "Si", "Si", "Si", "Si", "Si", "Si", "Si", "C", "C", "C", "C", "C", "C", "C", "C", "Si", "Si", "Si", "Si", "Si", "Si", "Si", "Si", "C", "C", "C", "C", "C", "C", "C", "C", "Si", "Si", "Si", "Si", "Si", "Si", "Si", "Si", "C", "C", "C", "C", "C", "C", "C", "C", "Si", "Si", "Si", "Si", "Si", "Si", "Si", "Si", "C", "C", "C", "C", "C", "C", "C", "C", "Si", "Si", "Si", "Si", "Si", "Si", "Si", "Si", "C", "C", "C", "C", "C", "C", "C", "C", "Si", "Si", "Si", "Si", "Si", "Si", "Si", "Si", "C", "C", "C", "C", "C", "C", "C", "C", "Si", "Si", "Si", "Si", "Si", "Si", "Si", "Si", "C", "C", "C", "C", "C", "C", "C", "C", "Si", "Si", "Si", "Si", "Si", "Si", "Si", "Si", "Pt", "Pt", "Pt", "Pt", "Pt", "Pt", "Pt", "Pt", "Pt", "Pt", "Pt", "Pt", "Pt", "Nb", "Nb", "Nb", "Nb", "Nb", "Nb", "Pt", "Pt", "Pt", "Pt", "Pt", "Pt", "Pt", "Pt", "Pt", "Pt", "Pt", "Pt", "Nb", "Nb", "Nb", "Nb", "Nb", "Nb", "Pt", "Pt", "Pt", "Pt", "Pt", "Pt"], "cartesian_positions_angstrom": [[-5.71, 10.064, -15.444], [-3.414, 11.414, -15.44], [-1.618, 2.977, -15.419], [-1.353, 7.844, -15.417], [0.692, 4.298, -15.398], [-3.665, 6.516, -15.389], [2.87, 3.187, -14.06], [-3.54, 8.96, -14.06], [-1.232, 10.298, -14.048], [0.57, 1.853, -14.044], [-1.487, 5.412, -14.011], [0.824, 6.734, -14.009], [-5.769, 10.143, -12.671], [-1.587, 2.922, -12.655], [-1.375, 7.885, -12.654], [-3.367, 11.311, -12.659], [0.679, 4.319, -12.548], [-3.668, 6.523, -12.53], [-4.564, 7.914, -10.472], [1.502, 2.733, -10.471], [-3.11, 5.395, -10.441], [0.035, 5.276, -10.436], [-3.085, 10.697, -10.418], [-6.124, 10.632, -10.416], [-1.531, 2.694, -10.357], [-1.513, 7.992, -10.352], [3.078, 3.548, -9.809], [-3.081, 8.891, -9.806], [-1.519, 6.194, -9.791], [1.524, 6.252, -9.79], [-1.502, 11.51, -9.785], [1.526, 0.934, -9.777], [-0.004, 3.55, -9.686], [-0.006, 8.876, -9.674], [3.075, 3.548, -7.896], [-3.082, 8.885, -7.895], [-1.524, 11.531, -7.891], [1.529, 6.231, -7.886], [-1.532, 6.205, -7.885], [1.532, 0.907, -7.887], [0.003, 3.552, -7.835], [-0.001, 8.883, -7.828], [-3.069, 12.43, -7.268], [-4.613, 9.776, -7.266], [1.546, 4.448, -7.255], [-3.066, 7.11, -7.252], [-1.545, 4.441, -7.242], [-0.007, 1.771, -7.242], [-1.548, 9.768, -7.242], [-0.005, 7.098, -7.238], [-3.074, 12.433, -5.364], [-0.002, 1.773, -5.352], [-1.544, 9.771, -5.352], [-4.614, 9.77, -5.364], [-0.002, 7.101, -5.349], [-3.072, 7.109, -5.355], [1.543, 4.444, -5.356], [-1.542, 4.443, -5.35], [-1.538, 11.547, -4.723], [1.54, 0.889, -4.724], [-0.0, 8.882, -4.723], [-3.079, 8.882, -4.719], [1.537, 6.216, -4.716], [-1.54, 6.217, -4.716], [3.075, 3.551, -4.72], [0.0, 3.554, -4.723], [-1.538, 11.543, -2.832], [1.538, 0.888, -2.832], [0.0, 8.879, -2.832], [-3.076, 8.879, -2.832], [1.538, 6.215, -2.832], [-1.538, 6.215, -2.832], [3.076, 3.552, -2.832], [0.0, 3.552, -2.832], [0.0, 10.655, -2.209], [-3.076, 10.655, -2.209], [-3.076, 5.327, -2.209], [-1.538, 7.991, -2.209], [-1.538, 2.664, -2.209], [0.0, 5.327, -2.209], [0.0, 0.0, -2.209], [1.538, 2.664, -2.209], [0.0, 10.655, -0.315], [-3.076, 10.655, -0.315], [-3.076, 5.327, -0.315], [-1.538, 7.991, -0.315], [-1.538, 2.664, -0.315], [0.0, 5.327, -0.315], [0.0, 0.0, -0.315], [1.538, 2.664, -0.315], [-1.538, 11.543, 0.315], [1.538, 0.888, 0.315], [0.0, 8.879, 0.315], [-3.076, 8.879, 0.315], [1.538, 6.215, 0.315], [-1.538, 6.215, 0.315], [3.076, 3.552, 0.315], [0.0, 3.552, 0.315], [-1.538, 11.543, 2.203], [1.538, 0.888, 2.203], [0.0, 8.879, 2.203], [-3.076, 8.879, 2.203], [1.538, 6.215, 2.203], [-1.538, 6.215, 2.203], [3.076, 3.552, 2.203], [0.0, 3.552, 2.203], [-3.076, 12.431, 2.826], [0.0, 1.776, 2.826], [-1.538, 9.767, 2.826], [-4.614, 9.767, 2.826], [0.0, 7.103, 2.826], [-3.076, 7.103, 2.826], [1.538, 4.44, 2.826], [-1.538, 4.44, 2.826], [-3.082, 12.431, 4.708], [-0.001, 1.77, 4.714], [-1.535, 9.763, 4.716], [-4.605, 9.77, 4.715], [0.0, 7.104, 4.722], [-3.074, 7.104, 4.727], [1.532, 4.439, 4.715], [-1.54, 4.44, 4.717], [-1.535, 11.545, 5.313], [1.538, 0.888, 5.364], [0.003, 8.876, 5.375], [-3.068, 8.877, 5.377], [1.537, 6.218, 5.358], [-1.537, 6.217, 5.37], [3.069, 3.552, 5.344], [-0.009, 3.542, 5.345], [-1.542, 11.552, 7.169], [3.061, 3.548, 7.223], [-0.012, 3.529, 7.224], [1.537, 6.206, 7.242], [-1.523, 6.207, 7.258], [0.008, 8.885, 7.267], [1.537, 0.888, 7.26], [-3.07, 8.887, 7.277], [4.595, 2.66, 7.827], [0.004, 5.298, 7.846], [-0.021, 10.67, 7.847], [-3.052, 10.674, 7.848], [1.532, 2.663, 7.87], [3.062, 5.315, 7.883], [-3.06, 5.325, 7.902], [-1.52, 7.986, 7.925], [0.211, 5.039, 9.696], [-0.288, 10.815, 9.701], [-1.641, 13.108, 9.692], [-2.758, 10.929, 9.711], [1.414, 2.967, 9.737], [-2.995, 5.339, 9.777], [2.844, 5.157, 9.764], [-1.494, 7.889, 9.804], [-4.387, 10.014, 10.966], [-3.294, 7.24, 11.048], [0.14, 6.839, 11.065], [-0.04, 1.666, 11.054], [-1.481, 4.306, 11.214], [-1.519, 9.584, 11.42], [2.789, 2.113, 11.416], [0.561, 3.475, 13.12], [2.846, 4.812, 13.148], [-1.2, 11.911, 13.164], [-1.514, 6.997, 13.205], [0.79, 8.353, 13.238], [-3.493, 10.591, 13.313], [-1.622, 4.565, 14.5], [-1.35, 9.452, 14.536], [2.746, 2.368, 14.523], [0.422, 1.065, 14.529], [0.678, 5.904, 14.576], [-3.67, 8.142, 14.609], [0.561, 3.478, 15.942], [-3.541, 10.588, 16.008], [-1.488, 7.015, 15.973], [2.863, 4.806, 15.949], [-1.236, 11.92, 15.954], [0.822, 8.345, 15.986], [0.428, 1.043, 17.395], [-3.668, 8.136, 17.412], [-1.614, 4.578, 17.402], [2.735, 2.377, 17.408], [-1.358, 9.467, 17.411], [0.691, 5.911, 17.407], [-1.239, 11.913, 18.794], [0.819, 8.349, 18.822], [2.863, 4.811, 18.795], [-3.544, 10.581, 18.811], [-1.489, 7.02, 18.8], [0.556, 3.477, 18.807], [0.425, 1.039, 20.22], [-3.665, 8.128, 20.225], [-1.619, 4.582, 20.234], [2.734, 2.374, 20.223], [-1.36, 9.46, 20.226], [0.688, 5.912, 20.236]]}, "structure_relaxed_in_r2scan": {"lattice_angstrom": [[4.614, 2.664, 0.0], [-6.152, 10.655, 0.0], [-0.119, -0.817, 37.075]], "species": ["Pt", "Pt", "Pt", "Pt", "Pt", "Pt", "Nb", "Nb", "Nb", "Nb", "Nb", "Nb", "Pt", "Pt", "Pt", "Pt", "Pt", "Pt", "Si", "Si", "Si", "Si", "Si", "Si", "Si", "Si", "C", "C", "C", "C", "C", "C", "C", "C", "Si", "Si", "Si", "Si", "Si", "Si", "Si", "Si", "C", "C", "C", "C", "C", "C", "C", "C", "Si", "Si", "Si", "Si", "Si", "Si", "Si", "Si", "C", "C", "C", "C", "C", "C", "C", "C", "Si", "Si", "Si", "Si", "Si", "Si", "Si", "Si", "C", "C", "C", "C", "C", "C", "C", "C", "Si", "Si", "Si", "Si", "Si", "Si", "Si", "Si", "C", "C", "C", "C", "C", "C", "C", "C", "Si", "Si", "Si", "Si", "Si", "Si", "Si", "Si", "C", "C", "C", "C", "C", "C", "C", "C", "Si", "Si", "Si", "Si", "Si", "Si", "Si", "Si", "C", "C", "C", "C", "C", "C", "C", "C", "Si", "Si", "Si", "Si", "Si", "Si", "Si", "Si", "C", "C", "C", "C", "C", "C", "C", "C", "Si", "Si", "Si", "Si", "Si", "Si", "Si", "Si", "Pt", "Pt", "Pt", "Pt", "Pt", "Pt", "Pt", "Pt", "Pt", "Pt", "Pt", "Pt", "Pt", "Nb", "Nb", "Nb", "Nb", "Nb", "Nb", "Pt", "Pt", "Pt", "Pt", "Pt", "Pt", "Pt", "Pt", "Pt", "Pt", "Pt", "Pt", "Nb", "Nb", "Nb", "Nb", "Nb", "Nb", "Pt", "Pt", "Pt", "Pt", "Pt", "Pt"], "cartesian_positions_angstrom": [[-5.741, 10.061, -15.451], [-3.437, 11.394, -15.441], [-1.637, 2.959, -15.454], [-1.383, 7.838, -15.452], [0.664, 4.287, -15.412], [-3.695, 6.505, -15.394], [2.841, 3.19, -14.03], [-3.554, 8.94, -14.033], [-1.255, 10.297, -14.038], [0.547, 1.846, -14.042], [-1.517, 5.42, -14.043], [0.813, 6.71, -14.037], [-5.799, 10.164, -12.677], [-1.605, 2.924, -12.701], [-1.385, 7.872, -12.701], [-3.372, 11.286, -12.664], [0.636, 4.357, -12.594], [-3.658, 6.468, -12.573], [-4.569, 7.931, -10.436], [1.518, 2.716, -10.431], [-3.106, 5.396, -10.425], [0.04, 5.276, -10.423], [-3.082, 10.685, -10.411], [-6.131, 10.635, -10.406], [-1.535, 2.689, -10.38], [-1.516, 7.987, -10.374], [3.085, 3.553, -9.796], [-3.072, 8.889, -9.795], [-1.512, 6.194, -9.788], [1.53, 6.254, -9.787], [-1.507, 11.514, -9.774], [1.528, 0.924, -9.765], [-0.006, 3.541, -9.691], [-0.013, 8.875, -9.677], [3.082, 3.551, -7.889], [-3.075, 8.886, -7.888], [-1.52, 11.532, -7.881], [1.536, 6.234, -7.885], [-1.524, 6.207, -7.885], [1.538, 0.906, -7.876], [0.004, 3.549, -7.836], [-0.001, 8.882, -7.829], [-3.064, 12.432, -7.257], [-4.608, 9.775, -7.255], [1.549, 4.45, -7.251], [-3.062, 7.109, -7.248], [-1.538, 4.442, -7.235], [-0.0, 1.772, -7.231], [-1.542, 9.769, -7.229], [0.001, 7.1, -7.231], [-3.07, 12.433, -5.36], [0.001, 1.773, -5.348], [-1.54, 9.77, -5.347], [-4.61, 9.77, -5.359], [0.002, 7.101, -5.347], [-3.067, 7.108, -5.355], [1.546, 4.445, -5.356], [-1.538, 4.443, -5.349], [-1.535, 11.547, -4.717], [1.543, 0.889, -4.718], [0.004, 8.882, -4.718], [-3.076, 8.881, -4.714], [1.541, 6.216, -4.712], [-1.536, 6.217, -4.712], [3.077, 3.551, -4.715], [0.005, 3.554, -4.718], [-1.538, 11.543, -2.832], [1.538, 0.888, -2.832], [0.0, 8.879, -2.832], [-3.076, 8.879, -2.832], [1.538, 6.215, -2.832], [-1.538, 6.215, -2.832], [3.076, 3.552, -2.832], [0.0, 3.552, -2.832], [0.0, 10.655, -2.209], [-3.076, 10.655, -2.209], [-3.076, 5.327, -2.209], [-1.538, 7.991, -2.209], [-1.538, 2.664, -2.209], [0.0, 5.327, -2.209], [0.0, 0.0, -2.209], [1.538, 2.664, -2.209], [0.0, 10.655, -0.315], [-3.076, 10.655, -0.315], [-3.076, 5.327, -0.315], [-1.538, 7.991, -0.315], [-1.538, 2.664, -0.315], [0.0, 5.327, -0.315], [0.0, 0.0, -0.315], [1.538, 2.664, -0.315], [-1.538, 11.543, 0.315], [1.538, 0.888, 0.315], [0.0, 8.879, 0.315], [-3.076, 8.879, 0.315], [1.538, 6.215, 0.315], [-1.538, 6.215, 0.315], [3.076, 3.552, 0.315], [0.0, 3.552, 0.315], [-1.538, 11.543, 2.203], [1.538, 0.888, 2.203], [0.0, 8.879, 2.203], [-3.076, 8.879, 2.203], [1.538, 6.215, 2.203], [-1.538, 6.215, 2.203], [3.076, 3.552, 2.203], [0.0, 3.552, 2.203], [-3.076, 12.431, 2.826], [0.0, 1.776, 2.826], [-1.538, 9.767, 2.826], [-4.614, 9.767, 2.826], [0.0, 7.103, 2.826], [-3.076, 7.103, 2.826], [1.538, 4.44, 2.826], [-1.538, 4.44, 2.826], [-3.083, 12.431, 4.709], [-0.002, 1.768, 4.713], [-1.535, 9.762, 4.718], [-4.604, 9.77, 4.719], [-0.001, 7.105, 4.724], [-3.076, 7.104, 4.73], [1.532, 4.439, 4.715], [-1.541, 4.44, 4.719], [-1.536, 11.546, 5.31], [1.537, 0.89, 5.366], [0.002, 8.876, 5.374], [-3.067, 8.877, 5.378], [1.536, 6.217, 5.357], [-1.538, 6.218, 5.369], [3.067, 3.552, 5.342], [-0.008, 3.54, 5.341], [-1.544, 11.548, 7.166], [3.061, 3.546, 7.22], [-0.013, 3.528, 7.219], [1.533, 6.208, 7.243], [-1.527, 6.21, 7.262], [0.009, 8.883, 7.271], [1.535, 0.888, 7.266], [-3.07, 8.883, 7.283], [4.591, 2.657, 7.821], [0.001, 5.294, 7.838], [-0.024, 10.67, 7.841], [-3.055, 10.672, 7.85], [1.53, 2.666, 7.876], [3.06, 5.313, 7.877], [-3.06, 5.322, 7.905], [-1.518, 7.987, 7.932], [0.144, 5.028, 9.689], [-0.267, 10.814, 9.695], [-1.637, 13.073, 9.677], [-2.759, 10.916, 9.71], [1.398, 2.966, 9.752], [-2.996, 5.348, 9.79], [2.899, 5.167, 9.767], [-1.461, 7.883, 9.824], [-4.392, 10.021, 10.975], [-3.286, 7.254, 11.05], [0.177, 6.805, 11.076], [-0.024, 1.618, 11.076], [-1.482, 4.283, 11.233], [-1.519, 9.618, 11.408], [2.809, 2.126, 11.426], [0.557, 3.479, 13.122], [2.83, 4.828, 13.16], [-1.219, 11.91, 13.142], [-1.52, 7.003, 13.196], [0.783, 8.351, 13.23], [-3.506, 10.584, 13.304], [-1.623, 4.579, 14.478], [-1.345, 9.462, 14.514], [2.757, 2.366, 14.498], [0.421, 1.078, 14.534], [0.68, 5.916, 14.573], [-3.665, 8.153, 14.619], [0.566, 3.481, 15.941], [-3.542, 10.595, 16.009], [-1.484, 7.027, 15.974], [2.865, 4.808, 15.95], [-1.235, 11.929, 15.948], [0.824, 8.358, 15.99], [0.427, 1.044, 17.382], [-3.674, 8.145, 17.398], [-1.614, 4.58, 17.383], [2.733, 2.375, 17.388], [-1.362, 9.472, 17.392], [0.69, 5.917, 17.389], [-1.24, 11.921, 18.77], [0.82, 8.355, 18.804], [2.866, 4.809, 18.756], [-3.541, 10.581, 18.799], [-1.493, 7.031, 18.764], [0.557, 3.481, 18.79], [0.426, 1.04, 20.2], [-3.674, 8.132, 20.209], [-1.623, 4.586, 20.202], [2.728, 2.37, 20.202], [-1.362, 9.469, 20.207], [0.685, 5.917, 20.208]]}}, {"contact_face": "(110)", "contact_strains_percent": [-3.4, -4.5], "area_angstrom2": 57.4, "formula": "C63Nb15Pt35Si70", "electron_barrier_eV": 1.24, "hole_barrier_eV": 1.9, "interface_energy_J_per_m2": 1.2, "rough_electron_barrier_at_the_opposite_face_eV": 1.69, "k_mesh": [4, 4, 1], "largest_force_eV_per_angstrom": 0.067, "relaxation_settled": true, "thickest_mixed_layer_angstrom": 0.0, "contact_atoms": 50, "contact_atoms_over_3.6_angstrom_from_the_semiconductors": 35, "structure_from_the_learned_potential": {"lattice_angstrom": [[6.152, 5.327, 0.0], [-7.689, 2.664, 0.0], [-1.254, -1.03, 38.656]], "species": ["Nb", "Nb", "Nb", "Pt", "Pt", "Pt", "Pt", "Pt", "Pt", "Nb", "Nb", "Pt", "Nb", "Pt", "Pt", "Pt", "Pt", "Pt", "Si", "Si", "Si", "Si", "Si", "Si", "Si", "C", "C", "C", "C", "C", "C", "C", "Si", "Si", "Si", "Si", "Si", "Si", "Si", "C", "C", "C", "C", "C", "C", "C", "Si", "Si", "Si", "Si", "Si", "Si", "Si", "C", "C", "C", "C", "C", "C", "C", "Si", "Si", "Si", "Si", "Si", "Si", "Si", "C", "C", "C", "C", "C", "C", "C", "Si", "Si", "Si", "Si", "Si", "Si", "Si", "C", "C", "C", "C", "C", "C", "C", "Si", "Si", "Si", "Si", "Si", "Si", "Si", "C", "C", "C", "C", "C", "C", "C", "Si", "Si", "Si", "Si", "Si", "Si", "Si", "C", "C", "C", "C", "C", "C", "C", "Si", "Si", "Si", "Si", "Si", "Si", "Si", "C", "C", "C", "C", "C", "C", "C", "Si", "Si", "Si", "Si", "Si", "Si", "Si", "C", "C", "C", "C", "C", "C", "C", "Si", "Si", "Si", "Si", "Si", "Si", "Si", "Pt", "Pt", "Pt", "Pt", "Pt", "Pt", "Pt", "Nb", "Nb", "Pt", "Nb", "Pt", "Pt", "Pt", "Nb", "Nb", "Nb", "Pt", "Pt", "Pt", "Pt", "Pt", "Pt", "Nb", "Nb", "Nb", "Pt", "Pt", "Pt", "Pt", "Pt", "Pt"], "cartesian_positions_angstrom": [[1.426, 1.54, -15.638], [2.956, 6.005, -15.312], [-1.653, 5.119, -15.107], [3.487, 3.302, -15.662], [0.374, 6.909, -15.034], [5.531, 5.09, -15.676], [-3.714, 3.356, -14.969], [-1.1, 2.418, -15.139], [0.928, 4.191, -15.151], [4.282, 4.447, -13.288], [-4.996, 2.726, -12.782], [2.143, 2.634, -12.927], [-0.301, 3.553, -12.786], [-2.399, 1.901, -12.627], [-0.757, 6.2, -12.567], [-2.946, 4.591, -12.587], [0.089, 0.804, -12.826], [1.854, 5.317, -12.645], [1.617, 2.633, -10.544], [-1.642, 2.6, -10.429], [0.016, 5.404, -10.42], [0.015, 0.045, -10.485], [-3.041, 5.31, -10.358], [3.015, 5.356, -10.457], [-4.559, 2.666, -10.273], [-0.006, 3.54, -9.989], [3.088, 3.56, -9.809], [-1.555, 0.851, -9.769], [-1.536, 6.255, -9.75], [-6.146, 3.571, -9.775], [-3.05, 3.563, -9.646], [1.538, 6.216, -9.677], [-0.003, 3.549, -7.957], [3.076, 3.553, -7.899], [-1.548, 0.873, -7.883], [-1.534, 6.237, -7.864], [-6.15, 3.564, -7.884], [-3.065, 3.556, -7.805], [1.538, 6.217, -7.822], [1.526, 4.422, -7.275], [-0.011, 1.787, -7.289], [-1.51, 4.449, -7.263], [4.606, 4.436, -7.246], [-4.618, 4.45, -7.243], [-0.002, 7.121, -7.237], [-3.069, 1.769, -7.222], [-0.002, 1.784, -5.369], [1.532, 4.43, -5.363], [-4.617, 4.447, -5.351], [4.611, 4.439, -5.354], [-3.072, 1.772, -5.34], [-1.523, 4.443, -5.357], [-0.002, 7.113, -5.348], [-6.156, 3.56, -4.723], [3.073, 3.556, -4.721], [-3.072, 3.556, -4.725], [-1.538, 6.217, -4.722], [-1.532, 0.887, -4.722], [0.001, 3.55, -4.721], [1.535, 6.211, -4.724], [-6.152, 3.552, -2.832], [3.076, 3.552, -2.832], [-3.076, 3.552, -2.832], [-1.538, 6.215, -2.832], [-1.538, 0.888, -2.832], [0.0, 3.552, -2.832], [1.538, 6.215, -2.832], [-4.614, 2.664, -2.209], [-3.076, 5.327, -2.209], [-1.538, 2.664, -2.209], [0.0, 5.327, -2.209], [0.0, 0.0, -2.209], [1.538, 2.664, -2.209], [3.076, 5.327, -2.209], [-4.614, 2.664, -0.315], [-3.076, 5.327, -0.315], [-1.538, 2.664, -0.315], [0.0, 5.327, -0.315], [0.0, 0.0, -0.315], [1.538, 2.664, -0.315], [3.076, 5.327, -0.315], [-6.152, 3.552, 0.315], [3.076, 3.552, 0.315], [-3.076, 3.552, 0.315], [-1.538, 6.215, 0.315], [-1.538, 0.888, 0.315], [0.0, 3.552, 0.315], [1.538, 6.215, 0.315], [-6.152, 3.552, 2.203], [3.076, 3.552, 2.203], [-3.076, 3.552, 2.203], [-1.538, 6.215, 2.203], [-1.538, 0.888, 2.203], [0.0, 3.552, 2.203], [1.538, 6.215, 2.203], [0.0, 1.776, 2.826], [1.538, 4.44, 2.826], [-4.614, 4.44, 2.826], [4.614, 4.44, 2.826], [-3.076, 1.776, 2.826], [-1.538, 4.44, 2.826], [0.0, 7.103, 2.826], [-0.001, 1.774, 4.72], [1.538, 4.436, 4.719], [-4.614, 4.439, 4.722], [4.612, 4.441, 4.721], [-3.074, 1.776, 4.721], [-1.539, 4.442, 4.718], [0.001, 7.1, 4.721], [-6.154, 3.547, 5.353], [3.077, 3.552, 5.358], [-3.074, 3.553, 5.355], [-1.542, 6.218, 5.357], [-1.538, 0.887, 5.361], [-0.004, 3.55, 5.348], [1.543, 6.21, 5.352], [-0.007, 3.549, 7.229], [1.548, 6.209, 7.235], [-6.153, 3.545, 7.236], [-1.548, 6.22, 7.243], [-3.073, 3.548, 7.24], [3.076, 3.552, 7.246], [-1.536, 0.886, 7.251], [-4.609, 2.655, 7.851], [-0.003, 5.333, 7.841], [1.53, 2.661, 7.845], [-1.539, 2.658, 7.882], [-3.083, 5.322, 7.885], [-1.539, 7.992, 7.894], [3.088, 5.325, 7.898], [-4.597, 2.646, 9.731], [0.004, 5.338, 9.716], [1.52, 2.657, 9.721], [-1.534, 2.662, 9.782], [-3.105, 5.312, 9.783], [-7.678, 2.671, 9.797], [3.093, 5.325, 9.81], [-6.119, 3.546, 10.36], [-0.007, 3.574, 10.344], [-3.072, 3.528, 10.401], [1.539, 6.211, 10.385], [-1.55, 6.199, 10.383], [3.025, 3.531, 10.404], [-1.505, 0.904, 10.485], [-5.7, 3.637, 12.192], [0.102, 3.903, 12.183], [-3.336, 3.505, 12.279], [1.469, 5.923, 12.256], [-1.581, 6.16, 12.24], [2.662, 3.498, 12.29], [-1.35, 0.987, 12.406], [0.517, 2.13, 13.536], [-3.174, 1.644, 13.726], [4.389, 4.279, 13.559], [-1.722, 4.34, 13.709], [-0.011, 7.146, 13.595], [-5.894, 3.458, 15.7], [1.257, 3.457, 15.948], [-0.862, 1.696, 15.868], [-3.855, 5.178, 15.74], [3.33, 5.179, 15.99], [0.789, 6.064, 16.3], [-1.707, 6.939, 15.797], [-3.402, 2.562, 16.413], [-1.308, 4.302, 16.45], [2.121, 4.467, 18.449], [-2.492, 3.587, 18.823], [-7.079, 2.684, 18.163], [0.063, 2.685, 18.386], [-4.57, 1.808, 18.833], [-2.994, 6.191, 18.064], [-1.965, 0.93, 18.417], [-0.447, 5.395, 18.846], [-4.994, 4.433, 18.104], [0.37, 6.494, 21.193], [-4.22, 5.579, 20.605], [-1.145, 2.03, 20.928], [-1.704, 4.719, 21.265], [-6.268, 3.782, 20.517], [2.95, 5.591, 20.914], [-3.735, 2.963, 21.281], [-2.148, 7.343, 20.49], [0.901, 3.813, 20.91]]}, "structure_relaxed_in_r2scan": {"lattice_angstrom": [[6.152, 5.327, 0.0], [-7.689, 2.664, 0.0], [-1.36, -0.927, 38.69]], "species": ["Nb", "Nb", "Nb", "Pt", "Pt", "Pt", "Pt", "Pt", "Pt", "Nb", "Nb", "Pt", "Nb", "Pt", "Pt", "Pt", "Pt", "Pt", "Si", "Si", "Si", "Si", "Si", "Si", "Si", "C", "C", "C", "C", "C", "C", "C", "Si", "Si", "Si", "Si", "Si", "Si", "Si", "C", "C", "C", "C", "C", "C", "C", "Si", "Si", "Si", "Si", "Si", "Si", "Si", "C", "C", "C", "C", "C", "C", "C", "Si", "Si", "Si", "Si", "Si", "Si", "Si", "C", "C", "C", "C", "C", "C", "C", "Si", "Si", "Si", "Si", "Si", "Si", "Si", "C", "C", "C", "C", "C", "C", "C", "Si", "Si", "Si", "Si", "Si", "Si", "Si", "C", "C", "C", "C", "C", "C", "C", "Si", "Si", "Si", "Si", "Si", "Si", "Si", "C", "C", "C", "C", "C", "C", "C", "Si", "Si", "Si", "Si", "Si", "Si", "Si", "C", "C", "C", "C", "C", "C", "C", "Si", "Si", "Si", "Si", "Si", "Si", "Si", "C", "C", "C", "C", "C", "C", "C", "Si", "Si", "Si", "Si", "Si", "Si", "Si", "Pt", "Pt", "Pt", "Pt", "Pt", "Pt", "Pt", "Nb", "Nb", "Pt", "Nb", "Pt", "Pt", "Pt", "Nb", "Nb", "Nb", "Pt", "Pt", "Pt", "Pt", "Pt", "Pt", "Nb", "Nb", "Nb", "Pt", "Pt", "Pt", "Pt", "Pt", "Pt"], "cartesian_positions_angstrom": [[1.382, 1.507, -15.7], [2.94, 5.97, -15.326], [-1.693, 5.11, -15.139], [3.458, 3.249, -15.749], [0.348, 6.886, -15.028], [5.508, 5.069, -15.737], [-3.755, 3.336, -14.955], [-1.126, 2.4, -15.096], [0.913, 4.16, -15.139], [4.173, 4.434, -13.373], [-5.079, 2.751, -12.832], [2.086, 2.644, -12.935], [-0.33, 3.556, -12.764], [-2.47, 1.943, -12.599], [-0.8, 6.186, -12.605], [-3.023, 4.614, -12.597], [-0.005, 0.78, -12.922], [1.826, 5.33, -12.577], [1.618, 2.64, -10.532], [-1.643, 2.607, -10.422], [0.019, 5.409, -10.441], [0.009, 0.035, -10.506], [-3.042, 5.307, -10.358], [3.004, 5.35, -10.432], [-4.542, 2.647, -10.3], [-0.007, 3.54, -9.975], [3.09, 3.561, -9.789], [-1.555, 0.852, -9.774], [-1.539, 6.251, -9.748], [-6.142, 3.563, -9.799], [-3.056, 3.56, -9.644], [1.532, 6.219, -9.659], [-0.005, 3.547, -7.949], [3.077, 3.552, -7.89], [-1.545, 0.869, -7.886], [-1.535, 6.236, -7.869], [-6.147, 3.557, -7.895], [-3.066, 3.553, -7.81], [1.533, 6.214, -7.819], [1.526, 4.421, -7.261], [-0.005, 1.782, -7.285], [-1.513, 4.448, -7.254], [4.608, 4.435, -7.237], [-4.618, 4.446, -7.238], [-0.004, 7.12, -7.23], [-3.068, 1.766, -7.216], [-0.002, 1.781, -5.369], [1.53, 4.429, -5.359], [-4.618, 4.445, -5.35], [4.61, 4.437, -5.351], [-3.07, 1.77, -5.34], [-1.524, 4.442, -5.357], [-0.005, 7.112, -5.346], [-6.155, 3.558, -4.719], [3.072, 3.555, -4.716], [-3.072, 3.555, -4.722], [-1.539, 6.215, -4.716], [-1.532, 0.886, -4.717], [-0.001, 3.548, -4.718], [1.534, 6.212, -4.72], [-6.152, 3.552, -2.832], [3.076, 3.552, -2.832], [-3.076, 3.552, -2.832], [-1.538, 6.215, -2.832], [-1.538, 0.888, -2.832], [0.0, 3.552, -2.832], [1.538, 6.215, -2.832], [-4.614, 2.664, -2.209], [-3.076, 5.327, -2.209], [-1.538, 2.664, -2.209], [0.0, 5.327, -2.209], [0.0, 0.0, -2.209], [1.538, 2.664, -2.209], [3.076, 5.327, -2.209], [-4.614, 2.664, -0.315], [-3.076, 5.327, -0.315], [-1.538, 2.664, -0.315], [0.0, 5.327, -0.315], [0.0, 0.0, -0.315], [1.538, 2.664, -0.315], [3.076, 5.327, -0.315], [-6.152, 3.552, 0.315], [3.076, 3.552, 0.315], [-3.076, 3.552, 0.315], [-1.538, 6.215, 0.315], [-1.538, 0.888, 0.315], [0.0, 3.552, 0.315], [1.538, 6.215, 0.315], [-6.152, 3.552, 2.203], [3.076, 3.552, 2.203], [-3.076, 3.552, 2.203], [-1.538, 6.215, 2.203], [-1.538, 0.888, 2.203], [0.0, 3.552, 2.203], [1.538, 6.215, 2.203], [0.0, 1.776, 2.826], [1.538, 4.44, 2.826], [-4.614, 4.44, 2.826], [4.614, 4.44, 2.826], [-3.076, 1.776, 2.826], [-1.538, 4.44, 2.826], [0.0, 7.103, 2.826], [0.001, 1.776, 4.718], [1.538, 4.44, 4.718], [-4.613, 4.439, 4.723], [4.613, 4.445, 4.72], [-3.072, 1.776, 4.72], [-1.54, 4.444, 4.719], [0.001, 7.103, 4.719], [-6.153, 3.548, 5.353], [3.077, 3.555, 5.351], [-3.072, 3.551, 5.354], [-1.542, 6.222, 5.353], [-1.534, 0.891, 5.361], [-0.005, 3.552, 5.345], [1.542, 6.215, 5.349], [-0.008, 3.551, 7.228], [1.548, 6.216, 7.232], [-6.156, 3.549, 7.24], [-1.544, 6.222, 7.241], [-3.071, 3.551, 7.243], [3.08, 3.558, 7.239], [-1.535, 0.891, 7.255], [-4.61, 2.662, 7.851], [0.002, 5.333, 7.828], [1.533, 2.669, 7.831], [-1.537, 2.663, 7.888], [-3.078, 5.325, 7.871], [-1.541, 7.993, 7.897], [3.083, 5.334, 7.883], [-4.608, 2.659, 9.736], [0.007, 5.331, 9.699], [1.531, 2.674, 9.703], [-1.529, 2.669, 9.804], [-3.086, 5.324, 9.767], [-7.684, 2.674, 9.816], [3.082, 5.344, 9.791], [-6.122, 3.574, 10.357], [0.014, 3.578, 10.355], [-3.08, 3.546, 10.403], [1.521, 6.219, 10.376], [-1.529, 6.19, 10.38], [3.053, 3.555, 10.355], [-1.529, 0.903, 10.489], [-5.766, 3.774, 12.196], [0.194, 3.847, 12.214], [-3.334, 3.517, 12.283], [1.358, 5.994, 12.257], [-1.48, 6.075, 12.242], [2.792, 3.43, 12.222], [-1.494, 0.906, 12.421], [0.277, 2.021, 13.586], [-3.285, 1.664, 13.696], [4.481, 4.166, 13.54], [-1.7, 4.26, 13.726], [-0.083, 7.294, 13.607], [-6.001, 3.506, 15.75], [1.196, 3.51, 15.916], [-0.919, 1.711, 16.019], [-3.916, 5.186, 15.764], [3.284, 5.209, 15.909], [0.742, 6.091, 16.213], [-1.753, 6.922, 15.824], [-3.462, 2.577, 16.387], [-1.338, 4.312, 16.478], [2.125, 4.432, 18.341], [-2.466, 3.518, 18.859], [-7.047, 2.592, 18.204], [0.093, 2.62, 18.381], [-4.531, 1.726, 18.842], [-2.982, 6.123, 18.087], [-1.933, 0.857, 18.412], [-0.418, 5.321, 18.887], [-4.955, 4.353, 18.13], [0.323, 6.496, 21.251], [-4.263, 5.565, 20.584], [-1.19, 2.026, 20.964], [-1.76, 4.73, 21.3], [-6.314, 3.772, 20.5], [2.901, 5.593, 20.904], [-3.804, 2.954, 21.33], [-2.196, 7.324, 20.488], [0.855, 3.817, 20.91]]}}, {"contact_face": "(013)", "contact_strains_percent": [-3.4, -3.7], "area_angstrom2": 57.4, "formula": "C56Nb15Pt34Si65", "electron_barrier_eV": 0.93, "hole_barrier_eV": 2.21, "interface_energy_J_per_m2": 1.4, "rough_electron_barrier_at_the_opposite_face_eV": 1.58, "k_mesh": [4, 4, 1], "largest_force_eV_per_angstrom": 0.183, "relaxation_settled": true, "thickest_mixed_layer_angstrom": 0.7, "contact_atoms": 49, "contact_atoms_over_3.6_angstrom_from_the_semiconductors": 29, "structure_from_the_learned_potential": {"lattice_angstrom": [[6.152, 5.327, 0.0], [-7.689, 2.664, 0.0], [-5.97, -0.478, 35.96]], "species": ["Nb", "Pt", "Nb", "Pt", "Nb", "Pt", "Pt", "Pt", "Pt", "Si", "Nb", "Si", "Pt", "Pt", "Pt", "Pt", "Pt", "Nb", "Si", "Si", "Si", "Si", "Si", "Si", "Si", "C", "C", "C", "C", "C", "C", "C", "Si", "Si", "Si", "Si", "Si", "Si", "Si", "C", "C", "C", "C", "C", "C", "C", "Si", "Si", "Si", "Si", "Si", "Si", "Si", "C", "C", "C", "C", "C", "C", "C", "Si", "Si", "Si", "Si", "Si", "Si", "Si", "C", "C", "C", "C", "C", "C", "C", "Si", "Si", "Si", "Si", "Si", "Si", "Si", "C", "C", "C", "C", "C", "C", "C", "Si", "Si", "Si", "Si", "Si", "Si", "Si", "C", "C", "C", "C", "C", "C", "C", "Si", "Si", "Si", "Si", "Si", "Si", "Si", "C", "C", "C", "C", "C", "C", "C", "Si", "Si", "Si", "Si", "Si", "Si", "Si", "C", "C", "C", "C", "C", "C", "C", "Si", "Si", "Si", "Si", "Si", "Si", "Si", "Pt", "Pt", "Pt", "Pt", "Pt", "Nb", "Pt", "Pt", "Pt", "Pt", "Nb", "Nb", "Nb", "Pt", "Pt", "Pt", "Pt", "Pt", "Nb", "Nb", "Nb", "Pt", "Pt", "Pt", "Pt", "Pt", "Pt", "Nb", "Nb", "Nb", "Pt", "Pt", "Pt"], "cartesian_positions_angstrom": [[-6.032, 2.388, -15.31], [-0.888, 0.629, -15.224], [-1.948, 5.943, -15.197], [3.218, 4.182, -15.162], [-3.988, 4.206, -15.147], [1.157, 2.433, -15.153], [-3.479, 1.563, -15.135], [-1.414, 3.333, -15.054], [0.612, 5.109, -14.919], [0.852, 1.145, -13.066], [-1.86, 1.796, -12.937], [-0.089, 6.214, -12.818], [-4.596, 2.615, -12.764], [-2.465, 4.582, -12.751], [-2.213, 7.38, -12.669], [2.48, 5.295, -12.671], [2.624, 2.659, -12.599], [0.094, 3.631, -12.536], [-3.064, 5.31, -10.47], [-1.554, 2.698, -10.424], [3.032, 5.32, -10.415], [-4.602, 2.648, -10.403], [6.083, 5.288, -10.397], [1.645, 2.623, -10.383], [0.012, 5.4, -10.365], [0.048, 3.563, -9.889], [-1.571, 0.904, -9.784], [-6.177, 3.518, -9.786], [-3.082, 3.561, -9.745], [-1.551, 6.198, -9.734], [3.124, 3.562, -9.73], [1.54, 6.227, -9.704], [0.015, 3.559, -7.915], [-1.55, 0.899, -7.883], [-6.158, 3.542, -7.885], [-3.079, 3.555, -7.867], [3.095, 3.554, -7.858], [-1.54, 6.214, -7.858], [1.537, 6.224, -7.843], [-0.003, 1.786, -7.283], [-1.526, 4.432, -7.266], [1.54, 4.436, -7.259], [-4.619, 4.438, -7.252], [4.62, 4.451, -7.24], [-3.076, 1.782, -7.238], [-0.006, 7.106, -7.237], [-0.0, 1.782, -5.366], [1.536, 4.438, -5.355], [-4.616, 4.44, -5.355], [4.616, 4.446, -5.348], [-3.074, 1.779, -5.348], [-1.532, 4.437, -5.358], [-0.003, 7.107, -5.347], [-6.155, 3.556, -4.723], [3.076, 3.554, -4.724], [-3.074, 3.556, -4.723], [-1.538, 6.213, -4.722], [-1.534, 0.894, -4.722], [0.001, 3.551, -4.722], [1.537, 6.216, -4.722], [-6.152, 3.552, -2.832], [3.076, 3.552, -2.832], [-3.076, 3.552, -2.832], [-1.538, 6.215, -2.832], [-1.538, 0.888, -2.832], [0.0, 3.552, -2.832], [1.538, 6.215, -2.832], [-4.614, 2.664, -2.209], [-3.076, 5.327, -2.209], [-1.538, 2.664, -2.209], [0.0, 5.327, -2.209], [0.0, 0.0, -2.209], [1.538, 2.664, -2.209], [3.076, 5.327, -2.209], [-4.614, 2.664, -0.315], [-3.076, 5.327, -0.315], [-1.538, 2.664, -0.315], [0.0, 5.327, -0.315], [0.0, 0.0, -0.315], [1.538, 2.664, -0.315], [3.076, 5.327, -0.315], [-6.152, 3.552, 0.315], [3.076, 3.552, 0.315], [-3.076, 3.552, 0.315], [-1.538, 6.215, 0.315], [-1.538, 0.888, 0.315], [0.0, 3.552, 0.315], [1.538, 6.215, 0.315], [-6.152, 3.552, 2.203], [3.076, 3.552, 2.203], [-3.076, 3.552, 2.203], [-1.538, 6.215, 2.203], [-1.538, 0.888, 2.203], [0.0, 3.552, 2.203], [1.538, 6.215, 2.203], [0.0, 1.776, 2.826], [1.538, 4.44, 2.826], [-4.614, 4.44, 2.826], [4.614, 4.44, 2.826], [-3.076, 1.776, 2.826], [-1.538, 4.44, 2.826], [0.0, 7.103, 2.826], [0.002, 1.775, 4.716], [1.537, 4.444, 4.717], [-4.612, 4.437, 4.719], [4.615, 4.44, 4.706], [-3.08, 1.776, 4.722], [-1.542, 4.437, 4.714], [0.004, 7.103, 4.718], [-6.148, 3.549, 5.367], [3.077, 3.554, 5.341], [-3.077, 3.549, 5.377], [-1.535, 6.213, 5.337], [-1.539, 0.887, 5.343], [-0.003, 3.555, 5.353], [1.536, 6.215, 5.384], [-1.544, 6.218, 7.207], [3.085, 3.558, 7.213], [-1.541, 0.876, 7.216], [-0.007, 3.557, 7.229], [-6.156, 3.546, 7.254], [-3.071, 3.553, 7.271], [1.539, 6.207, 7.282], [1.544, 2.677, 7.832], [-1.545, 7.982, 7.845], [-3.072, 5.337, 7.85], [-1.53, 2.644, 7.874], [3.085, 5.319, 7.884], [-0.022, 5.33, 7.894], [-4.615, 2.662, 7.92], [1.447, 2.717, 9.674], [-3.019, 5.656, 9.707], [5.878, 5.177, 9.715], [-1.358, 2.498, 9.734], [3.323, 5.153, 9.763], [-0.181, 5.334, 9.765], [-4.581, 2.685, 9.787], [-4.574, 4.572, 11.093], [1.502, 4.532, 11.144], [-3.022, 1.666, 11.206], [-1.725, 4.318, 11.215], [-0.039, 7.16, 11.227], [0.18, 1.652, 11.542], [-3.135, 6.168, 13.022], [-7.31, 2.654, 13.659], [-5.272, 4.471, 13.683], [-2.129, 0.947, 13.734], [-4.704, 1.82, 13.708], [-0.607, 5.42, 13.732], [-2.741, 3.627, 13.778], [-0.153, 2.821, 13.822], [2.019, 4.504, 13.832], [-1.195, 3.983, 16.074], [0.888, 5.746, 16.055], [-3.219, 2.181, 16.072], [3.464, 4.868, 16.132], [-0.657, 1.312, 16.103], [1.379, 3.086, 16.105], [-5.799, 3.096, 16.068], [-3.76, 4.888, 16.058], [-1.709, 6.646, 16.064], [0.882, 1.61, 18.463], [2.917, 3.375, 18.431], [4.974, 5.164, 18.464], [-2.228, 5.174, 18.427], [-0.173, 6.956, 18.407], [-4.265, 3.407, 18.411], [2.382, 6.077, 18.451], [-1.714, 2.511, 18.458], [0.322, 4.294, 18.414]]}, "structure_relaxed_in_r2scan": {"lattice_angstrom": [[6.152, 5.327, 0.0], [-7.689, 2.664, 0.0], [-5.927, -0.557, 35.986]], "species": ["Nb", "Pt", "Nb", "Pt", "Nb", "Pt", "Pt", "Pt", "Pt", "Si", "Nb", "Si", "Pt", "Pt", "Pt", "Pt", "Pt", "Nb", "Si", "Si", "Si", "Si", "Si", "Si", "Si", "C", "C", "C", "C", "C", "C", "C", "Si", "Si", "Si", "Si", "Si", "Si", "Si", "C", "C", "C", "C", "C", "C", "C", "Si", "Si", "Si", "Si", "Si", "Si", "Si", "C", "C", "C", "C", "C", "C", "C", "Si", "Si", "Si", "Si", "Si", "Si", "Si", "C", "C", "C", "C", "C", "C", "C", "Si", "Si", "Si", "Si", "Si", "Si", "Si", "C", "C", "C", "C", "C", "C", "C", "Si", "Si", "Si", "Si", "Si", "Si", "Si", "C", "C", "C", "C", "C", "C", "C", "Si", "Si", "Si", "Si", "Si", "Si", "Si", "C", "C", "C", "C", "C", "C", "C", "Si", "Si", "Si", "Si", "Si", "Si", "Si", "C", "C", "C", "C", "C", "C", "C", "Si", "Si", "Si", "Si", "Si", "Si", "Si", "Pt", "Pt", "Pt", "Pt", "Pt", "Nb", "Pt", "Pt", "Pt", "Pt", "Nb", "Nb", "Nb", "Pt", "Pt", "Pt", "Pt", "Pt", "Nb", "Nb", "Nb", "Pt", "Pt", "Pt", "Pt", "Pt", "Pt", "Nb", "Nb", "Nb", "Pt", "Pt", "Pt"], "cartesian_positions_angstrom": [[-6.114, 2.403, -15.355], [-0.973, 0.662, -15.262], [-2.053, 5.99, -15.292], [3.124, 4.201, -15.216], [-4.098, 4.216, -15.172], [1.047, 2.5, -15.221], [-3.582, 1.573, -15.18], [-1.536, 3.39, -15.074], [0.517, 5.134, -14.863], [0.809, 1.225, -13.174], [-1.884, 1.826, -12.977], [-0.031, 6.225, -12.776], [-4.567, 2.627, -12.788], [-2.515, 4.69, -12.788], [-2.119, 7.421, -12.699], [2.462, 5.301, -12.692], [2.572, 2.669, -12.632], [0.001, 3.634, -12.508], [-3.034, 5.3, -10.461], [-1.562, 2.661, -10.415], [3.039, 5.321, -10.418], [-4.597, 2.652, -10.413], [6.085, 5.279, -10.401], [1.656, 2.631, -10.401], [0.02, 5.399, -10.348], [0.046, 3.557, -9.896], [-1.565, 0.884, -9.756], [-6.174, 3.523, -9.796], [-3.075, 3.549, -9.737], [-1.535, 6.195, -9.714], [3.141, 3.556, -9.737], [1.546, 6.228, -9.702], [0.017, 3.553, -7.911], [-1.55, 0.889, -7.87], [-6.156, 3.54, -7.895], [-3.075, 3.548, -7.867], [3.104, 3.55, -7.865], [-1.534, 6.21, -7.848], [1.541, 6.221, -7.846], [0.001, 1.782, -7.275], [-1.522, 4.427, -7.255], [1.545, 4.431, -7.258], [-4.617, 4.435, -7.249], [4.625, 4.443, -7.225], [-3.073, 1.777, -7.226], [-0.0, 7.105, -7.23], [0.003, 1.779, -5.364], [1.539, 4.434, -5.357], [-4.614, 4.437, -5.356], [4.618, 4.441, -5.344], [-3.073, 1.776, -5.345], [-1.53, 4.433, -5.356], [0.001, 7.105, -5.347], [-6.153, 3.553, -4.719], [3.077, 3.55, -4.719], [-3.073, 3.553, -4.718], [-1.535, 6.211, -4.717], [-1.532, 0.89, -4.717], [0.004, 3.548, -4.719], [1.539, 6.212, -4.718], [-6.152, 3.552, -2.832], [3.076, 3.552, -2.832], [-3.076, 3.552, -2.832], [-1.538, 6.215, -2.832], [-1.538, 0.888, -2.832], [0.0, 3.552, -2.832], [1.538, 6.215, -2.832], [-4.614, 2.664, -2.209], [-3.076, 5.327, -2.209], [-1.538, 2.664, -2.209], [0.0, 5.327, -2.209], [0.0, 0.0, -2.209], [1.538, 2.664, -2.209], [3.076, 5.327, -2.209], [-4.614, 2.664, -0.315], [-3.076, 5.327, -0.315], [-1.538, 2.664, -0.315], [0.0, 5.327, -0.315], [0.0, 0.0, -0.315], [1.538, 2.664, -0.315], [3.076, 5.327, -0.315], [-6.152, 3.552, 0.315], [3.076, 3.552, 0.315], [-3.076, 3.552, 0.315], [-1.538, 6.215, 0.315], [-1.538, 0.888, 0.315], [0.0, 3.552, 0.315], [1.538, 6.215, 0.315], [-6.152, 3.552, 2.203], [3.076, 3.552, 2.203], [-3.076, 3.552, 2.203], [-1.538, 6.215, 2.203], [-1.538, 0.888, 2.203], [0.0, 3.552, 2.203], [1.538, 6.215, 2.203], [0.0, 1.776, 2.826], [1.538, 4.44, 2.826], [-4.614, 4.44, 2.826], [4.614, 4.44, 2.826], [-3.076, 1.776, 2.826], [-1.538, 4.44, 2.826], [0.0, 7.103, 2.826], [0.009, 1.776, 4.717], [1.542, 4.449, 4.721], [-4.606, 4.437, 4.728], [4.621, 4.444, 4.705], [-3.076, 1.78, 4.724], [-1.542, 4.436, 4.719], [0.009, 7.106, 4.718], [-6.143, 3.55, 5.368], [3.085, 3.559, 5.334], [-3.075, 3.545, 5.392], [-1.53, 6.216, 5.322], [-1.534, 0.894, 5.332], [0.002, 3.555, 5.344], [1.54, 6.224, 5.378], [-1.53, 6.221, 7.19], [3.101, 3.565, 7.207], [-1.527, 0.89, 7.204], [0.002, 3.553, 7.22], [-6.148, 3.547, 7.267], [-3.07, 3.545, 7.31], [1.544, 6.225, 7.284], [1.562, 2.688, 7.818], [-1.547, 7.983, 7.823], [-3.052, 5.345, 7.832], [-1.507, 2.644, 7.896], [3.097, 5.334, 7.851], [-0.012, 5.325, 7.858], [-4.627, 2.666, 7.974], [1.508, 2.763, 9.659], [-2.936, 5.639, 9.688], [5.844, 5.158, 9.687], [-1.31, 2.496, 9.783], [3.328, 5.292, 9.726], [-0.122, 5.255, 9.72], [-4.682, 2.692, 9.9], [-4.514, 4.665, 11.1], [1.601, 4.583, 11.102], [-3.027, 1.751, 11.221], [-1.687, 4.35, 11.254], [-0.207, 7.007, 11.243], [0.349, 1.614, 11.536], [-3.246, 6.208, 13.045], [-7.41, 2.656, 13.65], [-5.374, 4.483, 13.67], [-2.278, 0.925, 13.777], [-4.831, 1.837, 13.731], [-0.729, 5.396, 13.778], [-2.845, 3.622, 13.74], [-0.292, 2.78, 13.714], [1.868, 4.519, 13.795], [-1.286, 3.938, 16.047], [0.8, 5.719, 16.056], [-3.32, 2.158, 16.071], [3.355, 4.826, 16.138], [-0.763, 1.273, 16.115], [1.279, 3.06, 16.058], [-5.913, 3.077, 16.054], [-3.861, 4.849, 16.023], [-1.816, 6.615, 16.042], [0.812, 1.567, 18.464], [2.847, 3.324, 18.426], [4.915, 5.111, 18.452], [-2.297, 5.121, 18.405], [-0.233, 6.92, 18.377], [-4.34, 3.366, 18.366], [2.322, 6.028, 18.458], [-1.792, 2.473, 18.443], [0.245, 4.255, 18.385]]}}], "notes_on_the_results": {"notes": ["the search could add or remove atoms at the chemical potentials given, as if from a reservoir, and the interface energy includes what that gained; had the two crystals been their only source, with pure elements left over, the same cells would give 2.27 J/m², or less if those elements reacted in turn", "in cell 3 the thin contact has sheared, changed its structure or lost its order, as most atoms in its middle have left its crystal's sites, and the interface energy includes what that gained"]}, "run_times": ["structure search with the learned potential PET-MAD, 7 runs (126 to 197 atoms): 476 to 1,045 s each on 16 vCPUs (AMD EPYC, Intel Xeon).", "r²SCAN relaxation in our DFT code, 4 runs (170 to 197 atoms): 360 to 519 s each on 16 vCPUs (AMD EPYC).", "r²SCAN single point in our DFT code (191 atoms): 741 s on 16 vCPUs (AMD EPYC).", "r²SCAN single point in our DFT code, 3 runs (170 to 197 atoms): 204 to 245 s each on 16 vCPUs (AMD EPYC)."]}